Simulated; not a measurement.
{"property": "adsorption energy", "adsorbate": "CF2", "adsorbate_name": "difluorocarbene", "adsorbate_formula": "CF2", "surface": "Mo(110), with half a layer of O in threefold hollows (2×1)", "series": ["Adsorption of CF2 on metals with adsorbed O, changing the metal, with its usual cover of O", "Adsorption of CF2 on the metals, nitrides and oxides that meet in selective deposition, changing the surface"], "definition": "The energy of the slab with one adsorbate, less those of the relaxed clean slab and the free adsorbate, so that a negative one means binding. It has no zero-point, thermal or spin–orbit term.", "method": "Plane-wave PAW DFT, with a dipole correction and Gaussian smearing of 0.2 eV, extrapolated to none. r²SCAN+rVV10 relaxed the slabs at a cutoff of 570 eV with a Γ-centred 3×3 mesh. rev-vdW-DF2 and vdW-DF2 each relaxed the lowest structure and its references again, with no search of its own (so a looser form may be lower in it) and with the slab scaled to its own lattice, at 510 eV (570 for vdW-DF2). The free adsorbate is in a box, at Γ with 0.01 eV of smearing. The DFT code's cutoffs are the middle of a smooth edge, and its single points have its search for lower electronic states. The slab's runs have no spin.", "slab": "The slab was cut from the bulk crystal, with 4 atomic layers. The lowest 2 are held at the bulk's places. Its cell has 64 Mo and 8 O, and one adsorbate on one side, which is 0.89 per nm².", "search": "The learned potential PET-MAD with D3 and another learned potential proposed poses from 208 starts and 24 further moves. DFT took a few steps in 10 trials, and went on to relax 2. The search was for the whole molecule, and didn't look for its reactions, whose products may lie much lower. Starts were put in contact, so a barrier may lie between the gas and a structure here.", "known_errors": "This sort of face wasn't checked against measurements. On others r²SCAN+rVV10 mostly bound small adsorbates too strongly, with mean errors of 23% for atoms, radicals and CO on bare metals, 31% for other molecules there and 41% on bare conducting compounds. Against the RPA on its own structures, on Cu, Ru, Mo and TiN, r²SCAN+rVV10 bound molecules more strongly by 0.42 eV on average (44%, in 38 cases), and atoms and radicals by 0.45 eV (12%, in 17). rev-vdW-DF2 did so by 21% and 13%. In 70 random cases, two searches that were at least as thorough as this one differed by over 0.05 eV in five (by up to 1.2 eV, or about 50%), and in a sixth only one of them found a minimum with the molecule whole. So a lower structure is missed in a few per cent or more. In 25 cases, 1.3 to 2 times the area moved the energy by 0.02 eV on average (1%), and 0.19 at most. On ten metallic faces two more held layers moved CO's and O's energies by 0.06 eV on average (2%), and by 0.13 at most.", "notes": ["The pattern of O is borrowed from W(110)."], "adsorption_energy_eV": {"r²SCAN+rVV10": -2.36, "rev-vdW-DF2": -2.16, "vdW-DF2": -1.66}, "agreement": "The 3 functionals agree on the sign. They span 0.70 eV, or 30% of r²SCAN+rVV10's value.", "in_r²SCAN+rVV10": {"geometry": {"about": "A bond here is a distance within 0.4 Å of the sum of two covalent radii, or 0.3 Å with H.", "binding": "Its C is bonded to 2 Mo of the surface; 1 of its F is bonded to 1 Mo of the surface.", "bonds_to_the_surface": {"adsorbate C (which had bonds to 2 F) to surface Mo (which had 1 O among its neighbours)": {"ang": [2.11], "bond_index_ICOBI": [0.69]}, "adsorbate C (which had bonds to 2 F) to surface Mo (which had 2 O among its neighbours)": {"ang": [2.15], "bond_index_ICOBI": [0.64]}, "adsorbate F (which had bonds to 1 C) to surface Mo (which had 1 O among its neighbours)": {"ang": [2.4], "bond_index_ICOBI": [0.11]}}, "height_of_its_lowest_C_over_the_outermost_O_ang": 0.53, "its_most_changed_bonds_free_and_adsorbed_ang": {"C–F": [[1.305, 1.436], [1.305, 1.34]]}, "angles_free_and_adsorbed_deg": {"at its bonded C": [[104.5], [103.3]]}, "largest_move_in_the_slab_but_for_H_ang": {"Mo": 0.13}, "shortest_distance_to_its_periodic_images_ang": 8.86}, "parts_of_the_energy_eV": {"straining_the_slab": 0.18, "straining_the_adsorbate": 0.29, "joining_the_two_in_those_shapes": -2.83}, "rVV10's_term_within_the_whole_eV": -0.27, "bader_charges_e": {"net_on_the_adsorbate's_atoms": -0.71, "at_its_closest_bonds_before_and_after": {"adsorbate C (which had bonds to 2 F)": [1.37, 0.6], "surface Mo (which had 2 O among its neighbours)": [0.62, 0.82], "adsorbate F (which had bonds to 1 C)": [-0.69, -0.65], "surface Mo (which had 1 O among its neighbours)": [0.37, 0.66]}}, "dipole_of_the_free_adsorbate_debye": 0.68, "work_function_clean_and_covered_eV": [5.17, 5.46], "d_band_centre_of_the_clean_site_from_the_fermi_level_eV": {"Mo": -0.37}, "vibrations": {"about": "Harmonic and unscaled. The slab is fixed but for atoms bonded to the adsorbate (unless 6.5 or more times as heavy as their partner), so some modes are partly the slab's. The zero-point change is with all of it fixed. The adsorbed list has only modes with over 12% of their kinetic energy on the adsorbate. Modes against the surface are rough, and those under 100 cm⁻¹ aren't listed.", "free_per_cm": [1214, 1086, 669], "adsorbed_per_cm": [1086, 801, 554, 523, 285, 252, 173, 159, 129], "change_of_zero_point_energy_on_adsorption_eV": 0.06}, "other_relaxed_structures": [{"binding": "Its C is bonded to 1 Mo of the surface.", "closest_bonds": ["adsorbate C (which had bonds to 2 F) to surface Mo (which had 1 O among its neighbours), 2.07 Å"], "energy_from_the_same_zero_eV": -2.02}], "structure": {"about": "In Å, from the slab's nearest atom, with z along the outward normal.", "cell_ang": [[10.891, 0.0, 0.0], [-3.63, 10.268, 0.0], [0.0, 0.0, 25.0]], "adsorbate": ["C -1.32 0.42 1.59", "F -1.50 1.75 2.10", "F -1.17 -0.32 2.70"], "nearest_atoms_of_the_slab": ["Mo 0.00 0.00 0.00", "Mo -2.66 -0.10 -0.02", "Mo -0.96 2.58 -0.09", "O 0.52 3.45 1.06", "O 1.48 0.88 1.10", "O -4.13 0.88 1.06", "O -3.18 -1.79 1.08", "Mo -3.57 2.49 -0.06", "Mo -1.73 -2.66 -0.05", "Mo -1.75 1.22 -2.29"]}}, "as_the_other_functionals_relaxed_it": {"rev-vdW-DF2": {"lattice_longer_by_percent": 0.1, "bond_from_its_C_to_Mo_ang": 2.12}, "vdW-DF2": {"lattice_longer_by_percent": 2.7, "bond_from_its_C_to_Mo_ang": 2.15}}, "orbital_levels_from_the_vacuum_eV": {"about": "An empty level within 1.2 eV of the vacuum is left out.", "r²SCAN+rVV10": {"free_adsorbate": {"highest_filled": -7.59, "lowest_empty": -3.33}}}, "runs_below": "They are those on the slab with its adsorbate, and any that ran out of memory. The references' had like inputs, and are left out with their warnings. The first steps were stopped after six on purpose, which the DFT code can call a failure.", "run_times": ["relaxations with a learned potential, and not DFT (75 atoms): 27 s on one shared H100.", "search for poses with the learned potential PET-MAD-S 1.6.0 and D3 (75 atoms): 346 s on 16 vCPUs (Intel Xeon).", "r²SCAN+rVV10 first steps from several poses in the DFT code, 3 runs (75 atoms): 748 to 2,092 s each on 8 vCPUs (AMD EPYC).", "r²SCAN+rVV10 relaxation, 2 runs (75 atoms): 426 to 808 s each on 8 vCPUs (AMD EPYC, Intel Xeon).", "r²SCAN+rVV10 forces at displaced structures, for vibrations, in the DFT code (75 atoms): 3,930 s on 8 vCPUs (AMD EPYC).", "run in the DFT code that needed more memory, 2 runs: 453 to 654 s each on 8 vCPUs (AMD EPYC).", "r²SCAN+rVV10 single point (75 atoms): 262 s on 16 vCPUs (AMD EPYC).", "r²SCAN+rVV10 single point (75 atoms): 451 s on 8 vCPUs (Intel Xeon).", "rev-vdW-DF2 relaxation (75 atoms): 439 s on 8 vCPUs (Intel Xeon).", "rev-vdW-DF2 single point (75 atoms): 141 s on 8 vCPUs (AMD EPYC).", "vdW-DF2 relaxation (75 atoms): 351 s on 8 vCPUs (AMD EPYC).", "vdW-DF2 single point (75 atoms): 125 s on 8 vCPUs (AMD EPYC)."]}